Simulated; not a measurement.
{"formula": "LiHSeO3", "space_group": "P2_12_12_1", "property": "Pockels effect", "method": {"name": "r²SCAN perturbation theory for χ⁽²⁾, the Raman tensors, the Born charges and the vibrations at Γ, in a clamped cell at 0 K and at low optical frequency", "program": "The DFT code, with our own scripts for combining those by Veithen, Gonze and Ghosez's formula", "known_error": "In our tests on ten bulk crystals with gaps over 1.5 eV in r²SCAN, a main entry was typically 16% from the measured one and 0.6 to 1.3 times it, but three or four times off against films of AlN and GaN, and other entries were rougher."}, "notes": ["r is in Voigt's notation, with x, y and z along a, b and c. Symmetry gives the entries that aren't listed, and all change sign in the inverted crystal.", "Each largest value is over all polarisations of the light and directions of the field. The field's sense, which isn't given, is the one that makes r positive, and its parts' signs follow that.", "A field E changes the refractive index n by −n³rE/2.", "The groups that contain hydrogen are held in one orientation here. In a real crystal such groups often turn or are disordered, which can average their share of the effect away.", "A direction in square brackets is a lattice vector's.", "The remaining notes are on the crystal's structure and ground state.", "The gap in r²SCAN is typically 20 to 30% too narrow, by our tests."], "values": {"largest_r_pm_per_V": 0.64, "largest_n3r_pm_per_V": 2.73, "largest_n3r_over_the_permittivity_along_the_field_pm_per_V": 0.47, "of_the_largest_r": {"light_polarised": "along [110]", "field": "along c", "electrons_part_pm_per_V": -0.21, "ions_part_pm_per_V": 0.85, "clamped_permittivity_along_the_field": 5.86, "vibrations_that_give_most": [{"frequency_cm-1": 68, "part_pm_per_V": 0.35, "kinetic_energy": "53% on O and 41% on Se"}, {"frequency_cm-1": 310, "part_pm_per_V": 0.31, "kinetic_energy": "85% on O and 11% on Se"}, {"frequency_cm-1": 423, "part_pm_per_V": 0.29, "kinetic_energy": "54% on O and 39% on Li"}]}, "r_pm_per_V": {"r63": 0.64, "r41": 0.47, "r52": -0.1}, "electrons_parts_pm_per_V": {"r63": -0.21, "r41": -0.19, "r52": -0.21}, "ions_parts_pm_per_V": {"r63": 0.85, "r41": 0.66, "r52": 0.1}, "refractive_indices_for_light_polarised": {"along a": 1.579, "along b": 1.66, "along c": 1.649}}, "structure": {"cell": {"a": 5.058, "b": 5.223, "c": 11.191}, "sites": [["Li", "4a", 0.0067, 0.0666, 0.1671], ["H", "4a", 0.0174, 0.0626, 0.5803], ["Se", "4a", 0.1182, 0.4845, 0.6027], ["O", "4a", 0.1424, 0.4135, 0.1929], ["O", "4a", 0.1808, 0.1437, 0.6155], ["O", "4a", 0.2366, 0.5422, 0.4658]], "relaxed_in": "r²SCAN", "starting_structure": "a calculated one from the Materials Project"}, "ground_state": {"method": "r²SCAN", "program": "dft", "energy_above_hull_meV_per_atom": 0, "magnetic_order": "none"}, "notes_on_the_results": {"notes": ["The electrons' response keeps r²SCAN's own gap, which is about 5.0 eV on its k-mesh, though a mesh can miss the band edges. The cell is clamped, as above its acoustic resonances, so the part that a piezoelectric strain adds is left out.", "An assumed error of 0.06 eV/Å² in the force constants could change the largest r by about 0.11 pm/V.", "The product n³r is largest for about the same light and field as r.", "The ratio of n³r to the clamped permittivity along the field is largest for about the same light and field as r."]}, "run_times": {"this_property": ["r²SCAN DFPT Raman tensors and χ⁽²⁾ with their ground state (24 atoms, 18 k-points, 32-point k-mesh for the density and further k-points of its own for the field's response): 33 s on 16 vCPUs (AMD EPYC).", "r²SCAN DFPT Γ-point phonons, permittivity and Born charges with their ground state (24 atoms, 32 k-points, further k-points of its own for the field's response): 65 s on 16 vCPUs (Intel Xeon).", "Together these used 26 vCPU-minutes."]}}